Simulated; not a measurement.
{"formula": "Mg2SiSe4", "space_group": "Pnma", "property": "effective masses", "method": {"name": "r²SCAN without spin–orbit coupling or phonons, as the bare bands' conductivity masses, averaged over each edge's carriers at 300 K", "program": "The DFT code and BoltzTraP2 26.3.1", "known_error": "In our tests against HSE06 with spin–orbit coupling, r²SCAN's mean masses were 8% off for the electrons of 12 semiconductors and 13% off for the holes of nine, which were mostly too light."}, "notes": ["A carrier's mass is the harmonic mean over directions.", "The distance to the next band is the least at one k-point, among the states within 0.1 eV of the edge.", "The remaining notes are on the crystal's structure and ground state.", "The gap in r²SCAN is typically 20 to 30% too narrow, by our tests."], "structure": {"cell": {"a": 13.405, "b": 7.831, "c": 6.254}, "sites": [["Mg", "4a", 0, 0, 0], ["Mg", "4c", 0.2318, 0.25, 0.4939], ["Si", "4c", 0.4111, 0.25, 0.9045], ["Se", "4c", 0.0677, 0.25, 0.7431], ["Se", "4c", 0.4076, 0.25, 0.2646], ["Se", "8d", 0.1673, 0.5212, 0.2491]], "relaxed_in": "r²SCAN", "starting_structure": "a calculated one from the Materials Project"}, "values": {"electron_mass_mₑ": 0.48, "electron_masses_by_direction_mₑ": {"along b": 0.32, "along a": 0.39, "along c": 1.6}, "electron_density_of_states_mass_mₑ": 0.59, "effective_density_of_conduction_states_at_300_K_per_cm3": 1.1e+19, "conduction_bottom_at": "Γ", "distance_to_the_next_conduction_band_eV": 0.24, "hole_mass_mₑ": 0.93, "hole_masses_by_direction_mₑ": {"along b": 0.67, "along a": 0.87, "along c": 1.7}, "hole_density_of_states_mass_mₑ": 0.93, "effective_density_of_valence_states_at_300_K_per_cm3": 2.3e+19, "valence_top_at": "Γ", "distance_to_the_next_valence_band_eV": 0.06}, "ground_state": {"method": "r²SCAN", "program": "dft", "energy_above_hull_meV_per_atom": 0, "magnetic_order": "none"}, "run_times": {"this_property": ["r²SCAN single point with band energies, 6 runs (28 atoms, 18 k-points): from 12 s (bands at 24 k-points) to 94 s (bands at 320 k-points) on 16 vCPUs (AMD EPYC), summing to 4.9 min.", "BoltzTraP2, band interpolation and Boltzmann transport (28 atoms, 9 bands, 500 irreducible k-points): 9 s on 4 vCPUs (AMD EPYC).", "Together these used 79 vCPU-minutes."]}}